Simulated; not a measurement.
{"material": "Be on AlGaN₂(10-10)", "family": "contacts to nitride semiconductors", "design": {"semiconductor": "AlGaN2", "face": "(10-10)", "contact": "Be"}, "name": "Be on AlGaN₂(10-10)", "semiconductor": "AlGaN2", "semiconductor_face": "(10-10)", "contact": "Be", "contact_structure": "hcp", "contact_space_group": "P6_3/mmc", "spin": "none, so any magnetic order is left out", "terminating_element": null, "segregated_element": null, "method": "Periodic cells of alternating semiconductor and contact, each with two interfaces and its own orientation of the contact, which takes the strain. The learned potential PET-MAD chose each cell's endings and arrangement. Our DFT code then relaxed all but the semiconductor's middle in r²SCAN (PAW, 480 eV). A barrier joins r²SCAN's Fermi level to the bulk's HSE06 band edges through the electrostatic potential in that middle, with spin–orbit coupling in the valence edge. It is the named face's, and the interface energy is the mean of that face's and the opposite one's. The interface energy is against the bulk semiconductor and the strained contact, whose strain energy is the learned potential's, at the chemical potentials given, which are in the middle of any range that is left free, and against the pure element for any added atoms. That with no reservoir has each cell at the potentials that favour it least, of those that the two crystals allow with the difference between the two mixed elements held as given. A relaxation has settled once its forces are under 0.12 eV/Å and the next step promises under 0.03 eV, or once they are under 0.35 eV/Å and two steps have gained under 0.03 eV.", "check_against_measurements": {"summary": "This method failed its comparison with measurements on such contacts. Against published electron barriers of 13 contacts on GaN and AlN, it was 1.16 eV off (root mean square), though studies of n-type and p-type layers differ by more than that among themselves. Within one study, the difference between two contacts was 1.00 eV off, which is worse than the 0.42 eV of predicting none. AlGaN₂, BN, most compounds and interface energies are unchecked. That comparison came before the search was made to favour stoichiometric faces, and a rerun of most of its cases was still worse than predicting none. The calculated gaps of GaN and AlN are 3.15 and 5.61 eV, against a measured 3.43 (Liu et al., MRS Proceedings) and 6.02 (Physical Review B 82, 075208, 2010). So these values are this method's, and aren't known to be a real contact's.", "properties": {}}, "notes": ["this face is nonpolar, but the ordered crystal's two sides differ, so the barrier is one side's, and is rough, as the potential's slope in the semiconductor's middle is followed in a straight line to the face", "every interface is clean and at 0 K; the search lets the outer 3 to 4 Å of each crystal mix, which for a reactive metal can take up most or all of the contact, as that may be only 11 Å thick", "the search is short and can miss the lowest arrangement, and the barriers have no image lowering or band bending", "the k-mesh is shifted to leave out the zone's centre, so states at a band's very edge aren't sampled; a negative barrier means that the Fermi level lies in the band, and its size is rough", "VASP supplied the band edges' small steps from the k-mesh to the true extrema, and the spin–orbit shift", "the two mixed elements' chemical potentials differ as the energies of formation of AlN and GaN do, or as nearly as the contact allows", "in choosing the cells, any more or less N than a stoichiometric face has was priced at whichever end of the semiconductor's range of chemical potentials favours it least", "AlGaN₂ is an ordered crystal, which stands for the alloy with equal parts"], "caution": "Some of these results are doubtful; see the notes after them.", "electron_barrier_eV": 1.33, "hole_barrier_eV": 2.85, "hse06_band_gap_eV": 4.18, "interface_energy_J_per_m2": -0.45, "interface_energy_with_no_reservoir_J_per_m2": 0.35, "values_are": "means over the cells", "cells_without_a_result": 0, "barrier_standard_error_eV": 0.27, "barrier_standard_error_is": "from the 0.27 eV by which such a contact's cells usually scatter", "chemical_potentials_against_the_elements_eV": {"Al": -2.6, "Ga": -0.65, "N": -0.65, "Be": 0.0}, "cells": [{"contact_face": "(0001)", "contact_strains_percent": [5.0, -1.7], "area_angstrom2": 32.1, "formula": "Al16Be52Ga16N37", "electron_barrier_eV": 1.33, "hole_barrier_eV": 2.85, "interface_energy_J_per_m2": -0.45, "rough_electron_barrier_at_the_opposite_face_eV": 1.65, "k_mesh": [6, 6, 1], "largest_force_eV_per_angstrom": 0.087, "relaxation_settled": true, "thickest_mixed_layer_angstrom": 2.2, "contact_atoms": 52, "contact_atoms_over_3.6_angstrom_from_the_semiconductors": 24, "structure_from_the_learned_potential": {"lattice_angstrom": [[3.145, 5.098, 0.0], [-3.145, 5.098, 0.0], [0.313, 2.742, 37.118]], "species": ["Be", "Be", "Be", "Be", "Be", "Be", "Be", "N", "N", "Be", "Be", "Be", "Be", "Be", "Ga", "N", "Ga", "N", "Al", "N", "N", "Al", "N", "N", "Ga", "Ga", "Al", "N", "Al", "N", "Ga", "N", "Ga", "N", "Al", "N", "Al", "N", "Ga", "N", "Ga", "N", "Al", "N", "Al", "N", "Ga", "N", "Ga", "N", "Al", "N", "Al", "N", "Ga", "N", "Ga", "N", "Al", "N", "Al", "N", "Ga", "N", "Ga", "N", "Al", "Al", "N", "N", "N", "N", "Ga", "Ga", "Al", "Al", "N", "N", "Be", "Be", "N", "N", "Be", "Be", "Be", "N", "Be", "Be", "Be", "Be", "Be", "Be", "Be", "Be", "Be", "Be", "Be", "Be", "Be", "Be", "Be", "Be", "Be", "Be", "Be", "Be", "Be", "Be", "Be", "Be", "Be", "Be", "Be", "Be", "Be", "Be", "Be", "Be", "Be", "Be", "Be"], "cartesian_positions_angstrom": [[-0.738, 2.552, -13.876], [2.137, 5.396, -13.87], [1.443, 3.255, -13.803], [0.651, 9.034, -13.745], [0.268, 6.861, -13.722], [-0.092, 4.66, -13.649], [-2.133, 6.301, -13.286], [-0.574, 5.941, -12.679], [-3.063, 5.05, -12.569], [0.12, 3.09, -12.03], [-1.539, 4.834, -11.821], [1.822, 4.555, -11.792], [-0.012, 5.978, -11.064], [0.012, 0.903, -11.017], [1.443, 7.81, -10.526], [1.565, 5.654, -10.499], [-1.386, 7.744, -10.437], [-1.579, 5.68, -10.342], [1.564, 5.111, -8.628], [-1.569, 3.199, -8.635], [1.574, 3.227, -8.61], [-1.574, 5.086, -8.569], [-0.012, 0.579, -7.719], [0.005, 5.684, -7.717], [0.002, 2.538, -7.73], [0.004, 7.644, -7.708], [0.004, 5.103, -5.89], [-0.001, 3.208, -5.917], [-0.004, 0.01, -5.89], [0.002, 8.312, -5.905], [-1.573, 2.55, -4.994], [1.573, 5.681, -4.994], [1.573, 2.55, -4.994], [-1.573, 5.681, -4.994], [1.573, 5.109, -3.178], [1.573, 3.217, -3.178], [-1.573, 5.109, -3.178], [-1.573, 3.217, -3.178], [0.0, 2.55, -2.27], [0.0, 0.584, -2.27], [0.0, 7.647, -2.27], [0.0, 5.681, -2.27], [0.0, 0.012, -0.454], [0.0, 8.314, -0.454], [0.0, 5.109, -0.454], [0.0, 3.217, -0.454], [1.573, 2.55, 0.454], [-1.573, 5.681, 0.454], [-1.573, 2.55, 0.454], [1.573, 5.681, 0.454], [-1.573, 5.109, 2.27], [-1.573, 3.217, 2.27], [1.573, 5.109, 2.27], [1.573, 3.217, 2.27], [0.0, 7.647, 3.178], [0.0, 5.681, 3.178], [0.0, 2.55, 3.178], [0.0, 0.584, 3.178], [0.0, 5.109, 4.994], [0.0, 3.217, 4.994], [0.0, 0.012, 4.994], [0.0, 8.314, 4.994], [-1.57, 2.55, 5.894], [1.573, 5.685, 5.898], [1.57, 2.552, 5.897], [-1.573, 5.687, 5.895], [-1.569, 5.114, 7.687], [1.572, 5.115, 7.693], [-1.563, 3.216, 7.747], [1.56, 3.218, 7.754], [-0.002, 5.675, 8.577], [0.005, 0.593, 8.582], [0.001, 7.652, 8.624], [-0.004, 2.541, 8.641], [0.007, 10.194, 10.372], [0.002, 5.185, 10.386], [0.01, 8.278, 10.494], [-0.02, 3.237, 10.703], [1.481, 7.538, 10.918], [-1.456, 7.564, 10.92], [1.59, 5.883, 11.117], [-1.578, 5.902, 11.141], [0.05, 3.416, 12.339], [1.726, 5.386, 12.608], [-1.728, 5.611, 12.669], [1.327, 3.888, 13.233], [-0.357, 8.69, 14.074], [1.464, 7.198, 14.258], [0.6, 2.826, 14.364], [-1.38, 4.305, 14.367], [0.11, 0.723, 14.411], [0.867, 5.024, 14.461], [-0.788, 6.427, 14.461], [1.882, 5.98, 16.176], [-0.808, 3.061, 16.136], [-0.372, 5.233, 16.205], [-2.642, 4.534, 16.158], [0.099, 7.453, 16.116], [-2.14, 6.719, 16.186], [1.445, 3.8, 16.25], [0.054, 0.669, 17.977], [0.493, 2.854, 17.959], [0.955, 5.042, 17.984], [-1.297, 4.305, 17.964], [1.397, 7.223, 17.964], [-0.846, 6.496, 17.972], [-0.391, 8.676, 17.938], [1.888, 5.979, 19.762], [-0.815, 3.068, 19.747], [-0.361, 5.254, 19.745], [-2.604, 4.523, 19.744], [0.083, 7.441, 19.742], [-2.162, 6.697, 19.75], [1.437, 3.798, 19.764], [0.022, 0.681, 21.628], [0.536, 2.846, 21.463], [0.944, 5.0, 21.55], [-1.288, 4.305, 21.56], [1.375, 7.223, 21.548], [-0.832, 6.526, 21.55], [-0.414, 8.683, 21.482]]}, "structure_relaxed_in_r2scan": {"lattice_angstrom": [[3.145, 5.098, 0.0], [-3.145, 5.098, 0.0], [0.356, 2.685, 37.096]], "species": ["Be", "Be", "Be", "Be", "Be", "Be", "Be", "N", "N", "Be", "Be", "Be", "Be", "Be", "Ga", "N", "Ga", "N", "Al", "N", "N", "Al", "N", "N", "Ga", "Ga", "Al", "N", "Al", "N", "Ga", "N", "Ga", "N", "Al", "N", "Al", "N", "Ga", "N", "Ga", "N", "Al", "N", "Al", "N", "Ga", "N", "Ga", "N", "Al", "N", "Al", "N", "Ga", "N", "Ga", "N", "Al", "N", "Al", "N", "Ga", "N", "Ga", "N", "Al", "Al", "N", "N", "N", "N", "Ga", "Ga", "Al", "Al", "N", "N", "Be", "Be", "N", "N", "Be", "Be", "Be", "N", "Be", "Be", "Be", "Be", "Be", "Be", "Be", "Be", "Be", "Be", "Be", "Be", "Be", "Be", "Be", "Be", "Be", "Be", "Be", "Be", "Be", "Be", "Be", "Be", "Be", "Be", "Be", "Be", "Be", "Be", "Be", "Be", "Be", "Be", "Be"], "cartesian_positions_angstrom": [[-0.759, 2.568, -13.855], [2.144, 5.427, -13.86], [1.415, 3.272, -13.809], [0.617, 9.038, -13.754], [0.251, 6.875, -13.725], [-0.12, 4.69, -13.678], [-2.137, 6.341, -13.197], [-0.576, 5.934, -12.678], [-3.058, 5.043, -12.563], [0.13, 3.101, -12.04], [-1.513, 4.815, -11.826], [1.829, 4.554, -11.796], [-0.005, 5.998, -11.085], [0.026, 0.868, -11.02], [1.446, 7.829, -10.534], [1.577, 5.666, -10.499], [-1.371, 7.747, -10.448], [-1.577, 5.685, -10.34], [1.564, 5.112, -8.636], [-1.57, 3.201, -8.626], [1.575, 3.228, -8.61], [-1.572, 5.087, -8.572], [-0.011, 0.584, -7.714], [0.006, 5.686, -7.709], [0.003, 2.542, -7.734], [0.004, 7.646, -7.711], [0.004, 5.102, -5.897], [-0.0, 3.208, -5.907], [-0.005, 0.011, -5.898], [0.001, 8.312, -5.897], [-1.573, 2.55, -4.994], [1.573, 5.681, -4.994], [1.573, 2.55, -4.994], [-1.573, 5.681, -4.994], [1.573, 5.109, -3.178], [1.573, 3.217, -3.178], [-1.573, 5.109, -3.178], [-1.573, 3.217, -3.178], [0.0, 2.55, -2.27], [0.0, 0.584, -2.27], [0.0, 7.647, -2.27], [0.0, 5.681, -2.27], [0.0, 0.012, -0.454], [0.0, 8.314, -0.454], [0.0, 5.109, -0.454], [0.0, 3.217, -0.454], [1.573, 2.55, 0.454], [-1.573, 5.681, 0.454], [-1.573, 2.55, 0.454], [1.573, 5.681, 0.454], [-1.573, 5.109, 2.27], [-1.573, 3.217, 2.27], [1.573, 5.109, 2.27], [1.573, 3.217, 2.27], [0.0, 7.647, 3.178], [0.0, 5.681, 3.178], [0.0, 2.55, 3.178], [0.0, 0.584, 3.178], [0.0, 5.109, 4.994], [0.0, 3.217, 4.994], [0.0, 0.012, 4.994], [0.0, 8.314, 4.994], [-1.569, 2.555, 5.91], [1.573, 5.692, 5.886], [1.567, 2.557, 5.912], [-1.573, 5.694, 5.883], [-1.574, 5.134, 7.688], [1.569, 5.134, 7.695], [-1.565, 3.234, 7.743], [1.554, 3.235, 7.75], [-0.005, 5.701, 8.561], [0.001, 0.625, 8.562], [-0.004, 7.673, 8.64], [-0.01, 2.576, 8.683], [0.007, 10.228, 10.367], [-0.003, 5.219, 10.39], [0.002, 8.306, 10.486], [-0.034, 3.268, 10.692], [1.47, 7.553, 10.946], [-1.476, 7.606, 10.95], [1.588, 5.893, 11.108], [-1.584, 5.935, 11.119], [-0.014, 3.491, 12.358], [1.786, 5.369, 12.605], [-1.723, 5.635, 12.657], [1.342, 3.859, 13.184], [-0.343, 8.658, 13.981], [1.487, 7.156, 14.185], [0.661, 2.759, 14.279], [-1.38, 4.25, 14.277], [0.132, 0.684, 14.357], [0.836, 4.985, 14.394], [-0.79, 6.376, 14.422], [1.908, 5.933, 16.117], [-0.782, 3.02, 16.066], [-0.354, 5.196, 16.151], [-2.632, 4.492, 16.084], [0.109, 7.397, 16.063], [-2.109, 6.679, 16.137], [1.459, 3.767, 16.193], [0.073, 0.626, 17.939], [0.512, 2.813, 17.898], [0.973, 5.003, 17.931], [-1.279, 4.268, 17.912], [1.418, 7.181, 17.902], [-0.827, 6.455, 17.942], [-0.37, 8.633, 17.883], [1.901, 5.942, 19.72], [-0.798, 3.027, 19.707], [-0.336, 5.215, 19.709], [-2.585, 4.485, 19.704], [0.098, 7.399, 19.7], [-2.147, 6.664, 19.708], [1.457, 3.758, 19.722], [0.01, 0.629, 21.604], [0.548, 2.797, 21.429], [0.956, 4.966, 21.519], [-1.254, 4.274, 21.536], [1.396, 7.192, 21.515], [-0.81, 6.493, 21.537], [-0.374, 8.634, 21.44]]}}], "notes_on_the_results": {"notes": ["in cell 1 the two interfaces together hold much more N than the semiconductor's formula gives, as the search could add and remove atoms; a real contact with less N to draw on could have another barrier", "in its cell the two crystals have mixed, so the interface isn't abrupt: the barrier there is that of the mixed layer found, and not of the contact's own crystal and face, and the interface energy includes the heat of that reaction, as far as this thin cell and short search let it go", "the search could add or remove atoms at the chemical potentials given, as if from a reservoir, and the interface energy includes what that gained; had the two crystals been their only source, with pure elements left over or the alloy's proportions shifted, the same cells would give 0.35 J/m², or less if those elements reacted in turn"]}, "run_times": ["structure search with the learned potential PET-MAD, 4 runs (121 to 252 atoms): 1,018 to 1,341 s each on 16 vCPUs (AMD EPYC).", "r²SCAN relaxation in our DFT code (121 atoms): 274 s on 16 vCPUs (Intel Xeon).", "r²SCAN single point in our DFT code (121 atoms): 661 s on 16 vCPUs (Intel Xeon)."]}